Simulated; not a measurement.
{"formula": "NH6PO4", "space_group": "I-42d", "property": "large polarons", "method": {"name": "r²SCAN, by Fröhlich's model and Feynman's solution of it, from the band masses, the Born charges and the vibrations at Γ", "program": "dft", "known_error": "In our tests on six simple semiconductors and halides, the electrons' coupling lay within 20% of the value that follows from measurements in five (listed by Devreese, arXiv:cond-mat/0004497) and was half of it in CuCl (whose measured phonon we took from memory), and holes, edges of d or f bands and compounds of Pb, Bi or Po weren't tested."}, "notes": ["Masses are in electron masses, at the polar phonons' energy from each band edge, and α is the Fröhlich coupling. The model leaves out short-range forces, which can trap a carrier whatever its α.", "Here k is in the reciprocal vectors of the cell that is given.", "The remaining notes are on the crystal's structure and ground state.", "The gap in r²SCAN is typically 20 to 30% too narrow, by our tests."], "caution": "Some of these results are doubtful; see the notes after them.", "structure": {"cell": {"a": 7.371, "c": 7.633}, "sites": [["N", "4a", 0, 0, 0], ["H", "8d", 0.3551, 0.25, 0.125], ["H", "16e", -0.1136, 0.5185, 0.1736], ["P", "4b", 0, 0, 0.5], ["O", "16e", 0.0881, 0.6493, 0.8632]], "relaxed_in": "r²SCAN", "starting_structure": "a calculated one from the Materials Project"}, "values": {"electron_frohlich_coupling": null, "electron_polaron_binding_meV": null, "electron_polaron_mass_m_e": null, "hole_frohlich_coupling": null, "hole_polaron_binding_meV": null, "hole_polaron_mass_m_e": null, "mean_longitudinal_polar_phonon_meV": null}, "ground_state": {"method": "r²SCAN", "program": "dft", "energy_above_hull_meV_per_atom": 6, "magnetic_order": "none"}, "notes_on_the_results": {"notes": ["A vibration at Γ is imaginary, at 744i cm⁻¹, so the crystal would distort. That vibration's kinetic energy is 71% H and 20% P.", "ε∞ is 2.32. What follows is for the undistorted crystal, and leaves out any vibration that stays imaginary with the long wave's own field. By the others, 1/ε∞ − 1/ε₀, as a mean over directions, is 0.737, which is over 1/ε∞, as it can be only in an unstable crystal. The longitudinal polar modes that screen most lie between 40 and 169 meV. One mean stands for them only roughly. Of all this, only ε∞ counts as a value.", "Electrons, at Γ: the conductivity mass is 0.52, and α uses ⟨√m⟩² = 0.52. Summed over the polar modes, α is 7.40, and with a mean phonon of 78 meV the length √(ħ/2mω) is 9.7 Å. The polaron is bound by 683 meV, and its mass is 10. The polaron's binding and mass are unsure, since so strongly coupled a carrier may well trap itself and hop, which a large polaron's model doesn't describe. None of these numbers for the electrons counts as a value, since the crystal would distort.", "Holes, at a point near k = (0.35, 0.35, 0.02): the conductivity mass is 10, and α uses ⟨√m⟩² = 11. Summed over the polar modes, α is 34.64, and with a mean phonon of 78 meV the length √(ħ/2mω) is 2.1 Å. The polaron is bound by 10200 meV, and its mass is 330000. The polaron's binding and mass are unsure, since so strongly coupled a carrier may well trap itself and hop, which a large polaron's model doesn't describe. None of these numbers for the holes counts as a value, since the crystal would distort.", "The remaining notes are on the crystal's structure and ground state.", "The crystal lies 6 meV per atom above another structure of this formula, one from the Materials Project in space group Fdd2, made of separate H₂PO₄ and NH₄ groups."]}, "run_times": {"this_property": ["r²SCAN DFPT Γ-point phonons, permittivity and Born charges with their ground state (24 atoms, 45 k-points, further k-points of its own for the field's response): 16 s on 16 vCPUs (AMD EPYC).", "r²SCAN single point with band energies, 2 runs (24 atoms, 45 k-points): 6 s (bands at 49 k-points) and 23 s (bands at 190 k-points) on 16 vCPUs (Intel Xeon).", "Together these used 12 vCPU-minutes."]}}